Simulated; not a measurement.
{"formula": "C19H15NO2", "space_group": "P-1", "property": "spin–orbit splittings at the band edges", "method": {"name": "r²SCAN with spin–orbit coupling", "program": "dft", "known_error": "In our tests on 11 semiconductors with no atom heavier than tellurium, r²SCAN's split-off energies were typically 5% under the measured ones (in Carrier and Wei, arXiv:cond-mat/0403409), while its gaps are usually too narrow, and its spin splittings have had only one test against measurement (Sakano et al., arXiv:1205.3005)."}, "notes": ["The bands, and so the gap, were made self-consistent with spin–orbit coupling, with no atom moved.", "The crystal has an inversion, which with time reversal keeps every level twofold, so no band's spins are split.", "Coordinates of k are in the reciprocal axes of the conventional cell.", "The remaining notes are on the crystal's structure and ground state.", "In a crystal of molecules, the gap in r²SCAN+rVV10 was typically 35 to 45% narrower than by G₀W₀ in our tests."], "structure": {"cell": {"a": 8.922, "b": 9.222, "c": 9.431, "alpha": 85.24, "beta": 80.4, "gamma": 63.84}, "sites": [["C", "2i", 0.0348, 0.3882, 0.2225], ["C", "2i", 0.0734, 0.9057, 0.6788], ["C", "2i", 0.0823, 0.456, 0.3241], ["C", "2i", 0.1404, 0.8336, 0.8139], ["C", "2i", 0.1619, 0.273, 0.1283], ["C", "2i", 0.1767, 0.9271, 0.9007], ["C", "2i", 0.1784, 0.672, 0.8556], ["C", "2i", 0.2513, 0.4069, 0.3333], ["C", "2i", 0.2542, 0.8628, 0.0213], ["C", "2i", 0.2541, 0.2791, 0.7347], ["C", "2i", 0.2595, 0.6078, 0.9757], ["C", "2i", 0.269, 0.4245, 0.7284], ["C", "2i", 0.2982, 0.7012, 0.0574], ["C", "2i", 0.3307, 0.2241, 0.139], ["C", "2i", 0.3772, 0.2902, 0.2415], ["C", "2i", 0.3899, 0.1389, 0.6803], ["C", "2i", 0.4224, 0.4251, 0.6663], ["C", "2i", 0.4417, 0.7163, 0.3862], ["C", "2i", 0.4566, 0.8607, 0.3795], ["H", "2i", -0.0133, 0.5463, 0.3968], ["H", "2i", 0.0006, 0.9001, 0.4345], ["H", "2i", 0.1281, 0.2222, 0.0463], ["H", "2i", 0.1423, 0.0522, 0.8706], ["H", "2i", 0.1355, 0.2771, 0.7813], ["H", "2i", 0.2795, 0.9374, 0.088], ["H", "2i", 0.2883, 0.4835, 1.0063], ["H", "2i", 0.2841, 0.4593, 0.4152], ["H", "2i", 0.3592, 0.6486, 0.1513], ["H", "2i", 0.3237, 0.7129, 0.4332], ["H", "2i", 0.3763, 0.0274, 0.6858], ["H", "2i", 0.3508, 0.972, 0.4194], ["H", "2i", 0.4268, 0.1353, 0.0643], ["H", "2i", 0.4346, 0.5374, 0.6595], ["H", "2i", 0.5092, 0.2525, 0.2487], ["O", "2i", 0.0356, 0.0611, 0.663], ["O", "2i", 0.0592, 0.8277, 0.586], ["N", "2i", 0.1353, 0.5695, 0.7839]], "relaxed_in": "r²SCAN+rVV10", "starting_structure": "a measured one from the Crystallography Open Database"}, "values": {"r²SCAN_gap_without_the_coupling_eV": 2.02, "r²SCAN_gap_with_the_coupling_eV": 2.02, "valence_top_at": "Γ", "conduction_bottom_at": "zone-boundary point k = (0.5, 0, 0)", "valence_spin_splitting_meV": 0, "valence_spin_splitting_coefficient_α_eV_Å": 0, "conduction_spin_splitting_meV": 0, "conduction_spin_splitting_coefficient_α_eV_Å": 0}, "ground_state": {"method": "r²SCAN+rVV10", "program": "dft", "energy_above_hull_meV_per_atom": 185, "magnetic_order": "none"}, "notes_on_the_results": {"notes": ["Without the coupling, neither edge is a threefold level that lies clear of the other bands, so no split-off energy is given.", "The remaining notes are on the crystal's structure and ground state.", "Its volume ends 8% smaller than in the measured structure from which it began. The calculation leaves out thermal and zero-point expansion."]}, "run_times": {"this_property": ["r²SCAN single point, 2 runs (74 atoms): 8 s (18 k-points) and 45 s (64 k-points) on 16 vCPUs (Intel Xeon).", "r²SCAN single point with band energies, 3 runs (74 atoms, 18 k-points): from 11 s (bands at 15 k-points) to 72 s (bands at 96 k-points) on 16 vCPUs (Intel Xeon), summing to 1.7 min.", "r²SCAN+SOC single point with band energies (74 atoms, 18 k-points, with a search for the band edges over many further k-points): 49 s on 16 vCPUs (Intel Xeon).", "Together these used 54 vCPU-minutes."]}}